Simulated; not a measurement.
{"formula": "Ba2Sn2Sb3", "space_group": "C2/m", "property": "band gap", "method": {"name": "HSE06, without phonons or spin–orbit coupling, but for the values that name the coupling", "program": "dft", "known_error": "In our tests HSE06 closed several narrow gaps, of up to 0.3 eV, and an optical one of 0.75 eV. A zero can also be false where the real crystal has a lower symmetry."}, "caution": "The crystal's structure or ground state is in some doubt; see the notes after the results.", "values": {"band_gap_eV": 0.0, "band_gap_with_spin_orbit_eV": 0.0}, "structure": {"cell": {"a": 16.703, "b": 5.176, "c": 13.815, "beta": 123.52}, "sites": [["Ba", "4i", 0.0893, 0, 0.3516], ["Ba", "4i", 0.1461, 0, 0.0562], ["Sn", "4i", 0.259, 0, 0.6879], ["Sn", "4i", 0.4168, 0, 0.2953], ["Sb", "4i", 0.1744, 0, 0.8254], ["Sb", "4i", 0.3292, 0, 0.4279], ["Sb", "4i", 0.4672, 0, 0.8708]], "relaxed_in": "r²SCAN+rVV10", "starting_structure": "a calculated one from the Alexandria database"}, "ground_state": {"method": "r²SCAN+rVV10", "program": "dft", "energy_above_hull_meV_per_atom": 55, "band_gap_eV": 0.0, "band_gap_with_spin_orbit_eV": 0.0, "magnetic_order": "none"}, "notes_on_the_results": {"notes": ["When HSE06 is made self-consistent with spin–orbit coupling, there is still no gap.", "The remaining notes are on the crystal's structure and ground state.", "Started from a learned potential's guess instead, DFT relaxes the crystal into another form, with space group C2/m and 35.78 Å³ per atom, which is 6 meV per atom lower.", "Another structure of this formula, one from Alexandria in space group C2/m too, with much the same sites, lies 5 meV per atom below the crystal."]}, "run_times": {"this_property": ["HSE06 single point with band energies (14 atoms, 36 k-points, bands at 9 k-points): 59 s on 32 vCPUs (Intel Xeon).", "r²SCAN+SOC single point with band energies (14 atoms, 81 k-points, with a search for the band edges over many further k-points): 93 s on 16 vCPUs (Intel Xeon).", "HSE06+SOC single point with band energies (14 atoms, 36 k-points, bands at 3 k-points): 5.0 min on 16 vCPUs (AMD EPYC).", "r²SCAN single point (14 atoms, 20 k-points): 15 s on 4 vCPUs (Intel Xeon).", "r²SCAN single point (14 atoms, 180 k-points): 25 s on 16 vCPUs (Intel Xeon).", "r²SCAN single point with band energies (14 atoms, 108 k-points, bands at 156 k-points): 21 s on 16 vCPUs (AMD EPYC).", "Together these used 2.5 vCPU-hours."]}}